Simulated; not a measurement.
{"formula": "GaH2P3O10·2H2O", "space_group": "P2/c", "property": "relaxed structure and formation energy", "method": {"name": "r²SCAN+rVV10", "program": "dft", "known_error": "On layered crystals in our tests, it missed measured formation enthalpies by 0.08 eV per atom and volumes by 1.9% on average. Its competing phases and elements may have used any of our builds. Put on one zero, their energies agreed within 0.13 meV per atom in nine of ten, but about one magnetic run in fifty ended in another state."}, "notes": ["The hull is built from a list of measured and predicted phases of these elements, in the same method. Most of those were relaxed by a learned potential and then loosely by DFT, which in a few left the potential's cell as it was.", "The formation energy leaves out zero-point energy, which matters with so much hydrogen.", "A label such as H1 counts that element's sites, in the structure's order.", "Our list of phases has no other structure of this formula, so none was compared.", "The gap in r²SCAN+rVV10 is typically 20 to 30% too narrow, by our tests."], "structure": {"cell": {"a": 7.824, "b": 4.877, "c": 11.759, "beta": 96.44}, "sites": [["Ga", "2a", 0, 0, 0], ["H", "4g", 0.2996, 0.0918, 0.3728], ["H", "4g", 0.4773, 0.0459, 0.8615], ["H", "4g", 0.5048, 0.3777, 0.3647], ["P", "2e", 0, 0.7567, 0.25], ["P", "4g", 0.2263, 0.4924, 0.0965], ["O", "4g", 0.0773, 0.0833, 0.8517], ["O", "4g", 0.1449, 0.44, 0.7142], ["O", "4g", 0.1456, 0.3216, 0.5035], ["O", "4g", 0.1999, 0.1908, 0.0751], ["O", "4g", 0.4115, 0.1213, 0.3469], ["O", "4g", 0.4199, 0.4449, 0.6242]], "relaxed_in": "r²SCAN+rVV10", "before_relaxation": {"source": "a calculated one from the Materials Cloud three-dimensional crystals database, as copied in the data set Massive Atomic Diversity", "space_group": "P2/c", "cell": {"a": 7.749, "b": 4.876, "c": 11.962, "beta": 96.14}, "sites": [["Ga", "2a", 0, 0, 0], ["H", "4g", 0.2953, 0.0747, 0.3652], ["H", "4g", 0.483, 0.0619, 0.8662], ["H", "4g", 0.4985, 0.3516, 0.3671], ["P", "2e", 0, 0.7615, 0.25], ["P", "4g", 0.2293, 0.4935, 0.0963], ["O", "4g", 0.0814, 0.0781, 0.8506], ["O", "4g", 0.1467, 0.4356, 0.7132], ["O", "4g", 0.1479, 0.3195, 0.5041], ["O", "4g", 0.199, 0.1896, 0.0752], ["O", "4g", 0.417, 0.1092, 0.352], ["O", "4g", 0.4262, 0.4541, 0.6236]]}}, "values": {"formation_energy_eV_per_atom": -1.834, "energy_above_hull_meV_per_atom": 9, "cohesive_energy_eV_per_atom": 4.65, "band_gap_eV": 6.15, "gap_is_direct": true, "least_direct_gap_eV": 6.15, "density_g_per_cm3": 2.69, "volume_Å3_per_atom": 10.13, "magnetic_order": "none", "dimensions_of_bonding": 2, "is_polar": false, "nearest_neighbours_Å": {"H–O": 0.97, "P–O": 1.5, "Ga–O": 1.94}, "neighbours": {"Ga": "6 O (4 at 1.94 and 2 at 1.95 Å) [GaO₆ octahedron, angles 86 to 94°]", "H1": "1 O at 0.97 Å, facing 1 O at 1.93 Å (O–H···O 149°)", "H2": "1 O at 0.97 Å, facing 1 O at 2.10 Å (O–H···O 169°)", "H3": "1 O at 1.05 Å, facing 1 O at 1.45 Å (O–H···O 176°)", "P1 and P2": "4 O at 1.50 to 1.62 Å", "O1, O3 and O4": "1 P at 1.50 Å and 1 Ga at 1.94 to 1.95 Å (P–O–Ga 129 to 135°)", "O2": "2 P at 1.58 and 1.62 Å (136° apart)", "O5": "2 H at 0.97 Å (107° apart)", "O6": "1 H at 1.05 Å and 1 P at 1.54 Å"}, "lowest_mixture_of_other_formulas": [{"formula": "(H3PO4)2·H2O", "space_group": "P2_1/c", "share_of_atoms": 0.518, "formation_energy_eV_per_atom": -1.559, "structure_is_from": "the Materials Project"}, {"formula": "GaHP2O7", "space_group": "P2_1/c", "share_of_atoms": 0.4, "formation_energy_eV_per_atom": -2.19, "structure_is_by_analogy": true}, {"formula": "GaPO4·H2O", "space_group": "C2/c", "share_of_atoms": 0.082, "formation_energy_eV_per_atom": -1.95, "structure_is_by_analogy": true}], "energy_above_that_mixture_meV_per_atom": 9}, "notes_on_the_results": {"notes": ["DFT reaches this structure both by itself and after a learned potential has taken the relaxation's first steps. No distortion of lower symmetry was looked for, except any that an order of spins or orbitals brings, so the crystal may be unstable against one.", "Through its 6 O, Ga shares corners with 6 P. Through its 4 O, P1 shares corners with 2 Ga and 2 P (P–O–P 136°). Through its 4 O, P2 shares corners with 2 Ga and 1 P (P–O–P 136°).", "The strongest bonds, judged by their lengths, form layers and separate H₂O groups, and the shortest contact between those is H–O at 1.45 Å. Between atoms other than H it is O–O at 2.50 Å.", "The formation energy is relative to α-Ga, H₂ molecules, black P (measured enthalpies usually start from red P or else from white P, which lies higher) and O₂ molecules.", "No moments survive from a start with parallel spins.", "The band gap is direct, at Γ."]}, "run_times": {"relaxation_and_ground_state": ["The learned potential PET-MAD, first guess at the structure, which DFT may not use (44 atoms): 19 s on 4 vCPUs (AMD EPYC).", "r²SCAN+rVV10 single point, 2 runs (44 atoms, 24 k-points, spin-polarised): 10 to 13 s each on 16 vCPUs (AMD EPYC).", "r²SCAN+rVV10 relaxation, 4 runs (44 atoms): from 14 s (96 k-points, 2 steps) to 26 s (24 k-points, 12 steps) on 16 vCPUs (AMD EPYC), summing to 73 s.", "r²SCAN+rVV10 single point with band energies, 2 runs (44 atoms, 24 k-points): 12 s (bands at 11 k-points) and 16 s (bands at 76 k-points) on 16 vCPUs (AMD EPYC).", "Together these used 34 vCPU-minutes."]}}